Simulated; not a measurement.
{"title": "As in place of P, by its depth in InP(001)-2×4 with mixed dimers", "sort": "surface segregation", "process": "epitaxy on InP from the vapour, or its doping, pretreatment or contamination", "equation": "As (deep) + P (shallow) → As (shallow) + P (deep)", "surface": "InP(001)-2×4 with mixed dimers: one In–P dimer on a whole layer of paired In atoms. It is clean.", "series": [{"series": "surface segregation, as the dopant changes (its sublattice: anion sites; crystal: InP; face: (001)-2×4 with mixed dimers; cover: none)", "what_changes": "the dopant", "here": "As"}, {"series": "surface segregation, as the crystal changes (dopant: As; its sublattice: anion sites; face: (001)-2×4 with mixed dimers; cover: none)", "what_changes": "the crystal", "here": "InP"}, {"series": "surface segregation, as the face changes (dopant: As; its sublattice: anion sites; crystal: InP; cover: none)", "what_changes": "the face", "here": "(001)-2×4 with mixed dimers"}], "method": {"slab": "The slab has 11 atomic layers, and was built at the bulk's r²SCAN+rVV10 lattice constants. Its lowest two layers are held, as is the underside's ending of H on three dangling bonds in four. The top's reconstruction and cover were chosen, and weren't tested against others. The dopant was relaxed from the lattice's sites. No other form, such as an interstitial, was searched for. For this record DFT relaxed all but the 56 held atoms of the slab's 188 (In₈₂AsP₈₁H₂₄), in a periodic cell of 16.65 by 16.65 Å at 90° (2.77 nm²) that is 27.5 Å high.", "dft": "Plane-wave PAW DFT in our DFT code, with a cutoff of 510 eV (around which the plane waves fade out), the single k-point (0.25, 0.25), Gaussian smearing of 0.02 eV and a dipole correction. Structures were converged on r²SCAN+rVV10's own forces, to 0.03 eV/Å unless a doubt says otherwise, by our optimiser, in which a learned potential only chooses the next point. Each energy is then a single point with a search for lower electronic states, magnetic ones included. The values in HSE06-D3(BJ), rev-vdW-DF2, RPBE and ωB97M-V are such single points on r²SCAN+rVV10's structures, and not those methods' own minima or saddles. RPBE has no dispersion term, so can put a state that dispersion binds, as it does a large adsorbed molecule, far too high.", "search": "Each slab was relaxed by DFT from the built lattice, with no search for rebuilt forms, so a lower form may exist."}, "known_errors": ["This sort of step missed our check against measurements. Against 6 measured segregation enthalpies on Si(001) and Ge(001), r²SCAN+rVV10 was off by 0.29 eV on average (53% of their mean size), and too low in 4. On the same structures the error was 0.30 eV (53%) in HSE06-D3(BJ), 0.26 eV (47%) in rev-vdW-DF2, 0.28 eV (51%) in RPBE. Of 9 differences over 0.3 eV between those cases, r²SCAN+rVV10 had the right sign in 8, and was off by 0.39 eV (72%) on average. The references are all one laboratory's, from growth that may not have reached equilibrium, and no compound was checked.", "On our structures, mostly of non-metals, VASP's single points repeated 133 of r²SCAN+rVV10's barriers to 0.008 eV on average (1% of their mean size), and 159 reaction energies to 0.012 eV (1%). A finer k-mesh moved such values by under 0.01 eV on average (under 1%), and by 0.17 eV at most.", "Segregation energies can depend more on the k-mesh than that average, where the dopant gives a carrier. A dopant can also give its carrier to the surface's own states, and its energy then needn't have levelled off by the deep reference's layer.", "Energies are electronic ones, extrapolated to no smearing, with no zero-point, thermal or entropy terms and no spin–orbit coupling. They hold for this slab and coverage, and the slab's size wasn't varied for this case."], "values": [{"quantity": "segregation energy to the top atomic layer", "definition": "The neutral slab's energy with the As atom there, less that with it in the seventh atomic layer, so it's negative where the shallower site is favoured. There is one As atom to 277 Å² of the face, so neither state is the dilute bulk's. Where a layer has several such sites, the lowest counts.", "eV": {"r²SCAN+rVV10": -0.25, "HSE06-D3(BJ)": -0.24, "rev-vdW-DF2": -0.28, "RPBE": -0.29, "ωB97M-V": -0.25}, "agreement": "The slab's 4 methods with dispersion agree on the sign, and span 0.04 eV, or 16% of r²SCAN+rVV10's value. RPBE, without dispersion, has the same sign as r²SCAN+rVV10."}, {"quantity": "segregation energy to the third atomic layer", "definition": "As for the value before, at this site.", "eV": {"r²SCAN+rVV10": -0.1, "HSE06-D3(BJ)": -0.1, "rev-vdW-DF2": -0.11, "RPBE": -0.1, "ωB97M-V": -0.11}, "agreement": "The slab's 4 methods with dispersion agree on the sign, and span 0.01 eV. RPBE, without dispersion, has the same sign as r²SCAN+rVV10."}, {"quantity": "segregation energy to the fifth atomic layer", "definition": "As for the value before, at this site.", "eV": {"r²SCAN+rVV10": -0.04, "HSE06-D3(BJ)": -0.04, "rev-vdW-DF2": -0.03, "RPBE": -0.02, "ωB97M-V": -0.04}, "agreement": "The slab's 4 methods with dispersion agree on the sign, and span 0.01 eV."}], "states": {"about": "All of these are r²SCAN+rVV10's, unless a key names another method. An atom's number is its place in the cell, and a bonded neighbour is any atom within about 1.3 times the sum of the covalent radii, which at a saddle can be a mere contact. A slab's gap and edges are those of the whole thin slab at its k-points, surface states and underside included, so they aren't the material's own. Those points omit Γ, so they can overstate even the slab's gap, and serve only to compare states. The dipole is the whole cell's, and is positive where its positive end is on top.", "each": [{"state": "As in the top atomic layer", "formula": "In₈₂AsP₈₁H₂₄", "forms_relaxed_by_dft": 1, "bonded_neighbours_Å": {"As3": "In14 2.65, In15 2.65, In2 2.66"}, "bader_charges_e": {"As3": -0.68}, "gap_eV": {"r²SCAN+rVV10": 1.44, "HSE06-D3(BJ)": 1.73}, "band_edges_from_the_vacuum_eV": {"r²SCAN+rVV10": {"highest_filled": -4.69, "lowest_empty": -3.25}, "HSE06-D3(BJ)": {"highest_filled": -4.76, "lowest_empty": -3.03}}, "dipole_e_Å": 0.3, "positions_Å": "In2 8.39 7.41 21.39; As3 8.39 10.03 21.84; In14 6.45 10.34 20.06; In15 10.33 10.34 20.06"}, {"state": "As in the third atomic layer", "formula": "In₈₂AsP₈₁H₂₄", "forms_relaxed_by_dft": 4, "bonded_neighbours_Å": {"As25": "In9 2.64, In41 2.67, In42 2.70, In5 2.72"}, "bader_charges_e": {"As25": -0.87}, "gap_eV": {"r²SCAN+rVV10": 1.42, "HSE06-D3(BJ)": 1.72}, "band_edges_from_the_vacuum_eV": {"r²SCAN+rVV10": {"highest_filled": -4.69, "lowest_empty": -3.27}, "HSE06-D3(BJ)": {"highest_filled": -4.76, "lowest_empty": -3.04}}, "dipole_e_Å": 0.29, "positions_Å": "In5 3.50 1.98 20.08; In9 3.26 6.31 19.87; As25 2.16 4.08 19.00; In41 0.02 4.14 17.40; In42 4.23 4.14 17.27"}, {"state": "As in the fifth atomic layer", "formula": "In₈₂AsP₈₁H₂₄", "forms_relaxed_by_dft": 3, "bonded_neighbours_Å": {"As57": "In73 2.63, In76 2.63, In45 2.64, In41 2.64"}, "bader_charges_e": {"As57": -0.85}, "gap_eV": {"r²SCAN+rVV10": 1.44, "HSE06-D3(BJ)": 1.73}, "band_edges_from_the_vacuum_eV": {"r²SCAN+rVV10": {"highest_filled": -4.69, "lowest_empty": -3.25}, "HSE06-D3(BJ)": {"highest_filled": -4.76, "lowest_empty": -3.03}}, "dipole_e_Å": 0.28, "positions_Å": "In41 0.07 4.08 17.48; In45 0.06 8.39 17.43; As57 0.07 6.22 15.93; In73 2.14 6.24 14.31; In76 -2.00 6.21 14.31"}, {"state": "As in the seventh atomic layer", "formula": "In₈₂AsP₈₁H₂₄", "forms_relaxed_by_dft": 2, "bonded_neighbours_Å": {"As93": "In77 2.62, In109 2.62, In110 2.62, In73 2.62"}, "bader_charges_e": {"As93": -0.86}, "gap_eV": {"r²SCAN+rVV10": 1.42, "HSE06-D3(BJ)": 1.72}, "band_edges_from_the_vacuum_eV": {"r²SCAN+rVV10": {"highest_filled": -4.69, "lowest_empty": -3.27}, "HSE06-D3(BJ)": {"highest_filled": -4.76, "lowest_empty": -3.04}}, "dipole_e_Å": 0.29, "positions_Å": "In73 2.09 6.18 14.38; In77 2.09 10.46 14.35; As93 2.11 8.31 12.85; In109 0.00 8.32 11.29; In110 4.28 8.32 11.37"}]}, "run_times": ["r²SCAN+rVV10 relaxation in our DFT code, with the learned potential PET-MAD choosing the steps, 10 runs (188 atoms): 331 to 1,336 s each on 16 vCPUs (AMD EPYC, Intel Xeon).", "r²SCAN+rVV10 single point in our DFT code, with a search for lower electronic states, 10 runs (188 atoms): 264 to 1,245 s each on 16 vCPUs (AMD EPYC, Intel Xeon, Intel Xeon Platinum 8488C).", "rev-vdW-DF2 single point in our DFT code, with a search for lower electronic states, 4 runs (188 atoms): 227 to 447 s each on 16 vCPUs (AMD EPYC, Intel Xeon).", "RPBE single point in our DFT code, with a search for lower electronic states, 4 runs (188 atoms): 192 to 361 s each on 16 vCPUs (AMD EPYC, Intel Xeon).", "HSE06-D3(BJ) single point in our DFT code, with a search for lower electronic states, 4 runs (188 atoms): 2,034 to 2,719 s each on 32 vCPUs (AMD EPYC 9755, Intel Xeon).", "ωB97M-V single point in our DFT code, with a search for lower electronic states, 4 runs (188 atoms): 7,281 to 9,307 s each on 32 vCPUs (AMD EPYC 9755, Intel Xeon)."]}